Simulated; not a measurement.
{"formula": "Sr2MnSn2O8", "space_group": "C2/m", "property": "magnetic ordering temperature, exchange couplings and magnons", "method": {"name": "r²SCAN+U (U = 1.7 eV on Mn) fit to collinear orders' energies, with a classical Monte Carlo", "program": "The DFT code and UppASD 6.0.2", "known_error": "On oxides and fluorides with a U it was mostly too low, and came within a quarter of the measured ordering temperature for 7 of 9 in our first test but only 1 of 11 in a second, where it gave 0.1 to 2 times the measured one, and it was far too high for a ferromagnetic iodide."}, "notes": ["The couplings are from the energies of collinear orders, with the relaxed crystal held. 10 runs were made, in cells of up to 26 atoms. The k-meshes have 24 to 30 points.", "They are fitted to E = −Σ J e·e over pairs of unit vectors, so a positive J favours parallel spins. There are 5 couplings, out to 8.2 Å, which take in those of longer bonds. They have as many terms as there are energies, so nothing tests the fit.", "The Curie–Weiss temperature is much rougher than an ordering temperature, and can have the wrong sign where couplings compete.", "A coupling's neighbours are the number of such pairs that an atom of its first site has, on average.", "With the same couplings, quantum spins S would have mean-field and Curie–Weiss temperatures (S + 1)/S times as large as these classical ones.", "With a U the couplings and magnons may still be too strong. Classical spins order too low, which can hide that in the temperature.", "The values leave out spin–orbit coupling.", "The remaining notes are on the crystal's structure and ground state.", "In our tests on oxides, the gap in r²SCAN with a U missed measured ones by 0.5 eV on average, and was about as often too wide as too narrow.", "r²SCAN+U can choose the wrong magnetic order, or give one to a crystal that really has none."], "caution": "Some of these results are doubtful; see the notes after them.", "values": {"neel_temperature_K": 4.2, "mean_field_temperature_K": 20, "curie_weiss_temperature_K": -19, "model_keeps_the_order": true, "magnon_bandwidth_meV": 3.4, "fastest_magnon_speed_km_per_s": 2.6, "mean_spins_with_what_they_induce_μB": {"Mn": 3.0}, "chief_couplings": [{"pair": "Mn–Mn", "distance_Å": 5.1, "neighbours": 2, "spins": "opposed", "J_meV": -2.42}, {"pair": "Mn–Mn", "distance_Å": 6.43, "neighbours": 2, "spins": "opposed", "J_meV": -0.1}, {"pair": "Mn–Mn", "distance_Å": 6.71, "neighbours": 4, "spins": "half opposed", "J_meV": 0.0}, {"pair": "Mn–Mn", "distance_Å": 7.12, "neighbours": 4, "spins": "half opposed", "J_meV": -0.01}, {"pair": "Mn–Mn", "distance_Å": 8.21, "neighbours": 4, "spins": "parallel", "J_meV": 0.02}]}, "structure": {"cell": {"a": 11.774, "b": 6.432, "c": 5.103, "beta": 109.74}, "sites": [["Sr", "4i", 0.2796, 0, 0.8483], ["Mn", "2a", 0, 0, 0], ["Sn", "4h", 0, 0.2589, 0.5], ["O", "4i", 0.094, 0, 0.3918], ["O", "4i", 0.3873, 0, 0.5127], ["O", "8j", 0.0976, 0.2068, 0.9085]], "relaxed_in": "r²SCAN+U (U = 1.7 eV on Mn)", "starting_structure": "a calculated one from the Open Quantum Materials Database"}, "ground_state": {"method": "r²SCAN+U", "program": "dft", "energy_above_hull_meV_per_atom": 26, "magnetic_order": "antiferromagnetic"}, "notes_on_the_results": {"notes": ["All of one atom's couplings add up to: Mn +5.11 meV. In such a sum each counts as positive where it favours this order. In the model, parallel spins lie 5.1 meV per spin above this order, with the structure held.", "In the model this order is stable against every small turn, so no spiral, canting or other order lies lower.", "In one direction its order has next to no stiffness, since its layers or chains are hardly coupled or since couplings cancel, and a lone layer or chain of such spins never quite orders. So the Monte Carlo's figure is only an estimate: the temperature at which the order spreads across the finite sample that was simulated, or across one of its layers. Whether and where the real crystal orders would depend on its anisotropy and on quantum fluctuations, which are left out.", "The magnons are from linear spin-wave theory without anisotropy. The long waves' speed in the slowest direction couldn't be settled."]}, "run_times": {"this_property": ["r²SCAN+U single point, 8 runs (26 atoms, 30 k-points, spin-polarised): 8 to 13 s each on 16 vCPUs (AMD EPYC), summing to 83 s.", "r²SCAN+U single point, 2 runs (26 atoms, 24 k-points, spin-polarised): 26 to 33 s each on 4 vCPUs (AMD EPYC).", "UppASD, classical Heisenberg Monte Carlo temperature scan with the model's ground state and spin waves (2 spins and 16 couplings per cell, supercells of some thousands of spins): 19 s on 16 vCPUs (Intel Xeon).", "Together these used 31 vCPU-minutes."]}}